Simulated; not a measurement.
{"what": "Decomposition of CH3CH(CH3)NCHCHNH in the gas", "formula": "C5H10N2", "about": "The first step by which one uncharged molecule falls into two, in the gas, which competes with atomic layer deposition. Routes of several steps, chains of radicals, reactions between molecules and those on surfaces weren't searched, and any of them can be far faster. The molecule is a precursor, a co-reactant or a possible by-product of a cycle that deposits a conductor, and may never have been made. Formulas show which atoms are joined, and no multiple bonds.", "method": {"program": "The DFT code, in Gaussian basis sets, with all electrons and scalar relativity (X2C), but for the values that are marked as in plane waves.", "search": "The learned potential OrbMol-v2 searched each species' shapes, conformers and spins. It also ranked the breaking of every bond outside a ring, and the usual eliminations, in which an atom or group moves through a ring of up to six to another that then leaves. It sought the saddles of up to six with low products. DFT followed the loss of each ligand from a metal, and what the potential found likeliest of the rest. Retro-ene steps, those that break two bonds of a ring, and most within one alkyl group weren't searched.", "structures": "The lowest few forms of each low spin, and the saddles, were relaxed in PBE0-D3(BJ), which also gave the harmonic vibrations. That used x2c-TZVPPall on C and H, and the energies' basis on other atoms.", "energies": "Single points on those structures, each with a search for lower electronic states, in x2c-TZVPPall (quadruple zeta from K on) with added diffuse functions, and with no counterpoise correction. Open shells are unrestricted, and so is a singlet where that lowers it. Each species has the spin that is lowest in ωB97M-V, which is the main method, and a saddle has the molecule's. ωB97M(2) is a double hybrid, which can fail badly for a partly filled d shell.", "CCSD(T)": "On restricted Hartree–Fock orbitals, in x2c-TZVPPall, plus MP2's change on going to x2c-QZVPPall with added diffuse functions. Hf to Hg instead have cc-pwCVTZ-PP and cc-pwCVQZ-PP, with core potentials. The valence is correlated, with any shells just under it. It isn't extrapolated to a complete basis.", "plane_waves": "Four functionals that are used on metals' surfaces are shown for comparison, and enter no rate. They are PAW single points on the same structures and spins, with 10 Å or more between periodic images, and cutoffs centred on 510 or 570 eV. RPBE has no dispersion, and optB88-vdW is close kin to rev-vdW-DF2, so their agreement shows little.", "thermal_terms": "An ideal gas of rigid rotors with unscaled harmonic vibrations, in one conformer. The entropy of modes under about 100 cm⁻¹ is damped by Grimme's formula. All the methods share these terms, and the spin–orbit shift.", "charges_and_bond_orders": "Intrinsic charges come from the DFT code's own form of intrinsic atomic orbitals, and bond orders are Wiberg–Mayer indices in similar orbitals.", "rates": "A channel with a saddle has transition-state theory's rate, with no tunnelling. One without is a rough ceiling, as no path was calculated: the equilibrium constant, times the rate at which its products would rejoin at every collision of hard spheres 5 Å across. That ceiling and kT/h cap every channel. A barrier to rejoining, a change of spin or the need to line up can make the real rate lower by powers of ten. Each is then slowed to 100 Pa of N2 by Lindemann and Hinshelwood's formula, with strong collisions and harmonic states. They're forward rates alone, and an error of 10 kJ/mol changes one 8-fold at 300 °C. The shared entropies' error can be tenfold too, and isn't in the spread."}, "check_against_measurements": "On 36 measured main-group bond enthalpies (nearly all to H, halogens or alkyls, and none of them to Ga or In), ωB97M-V is off by a mean of 10 kJ/mol (3.1%), and passes the marks that were set beforehand. Against 5 measured rates of silanes' and aluminium alkyls' eliminations at high pressure, the rates were off by a mean factor of 18.1 in ωB97M-V, 19.8 in PBE0-D3(BJ) and 86.0 in r²SCAN-D4. As free-energy barriers, in ωB97M-V, 8 differences between them of over 0.2 eV (0.68 on average) were 29% off, and 100% had the right sign. So ωB97M-V missed our pass mark (tenfold, with differences under 50% off and 85% right in sign). No transition metal's rate was checked, nor the slowing at low pressure.", "searched": {"starts_of_the_molecule": 36, "channels_ranked_by_the_learned_potential": 12, "saddles_sought": 2, "saddles_that_it_found": 1}, "doubts": ["A molecule with a ring or a multiple bond often falls apart fastest by a shift of hydrogen, a retro-ene step or its ring's opening, which the total lacks.", "Some of these results are doubtful; see the notes after them."], "channels": [{"reaction": "CH3CH(CH3)NCHCHNH → CH3CHNCHCHNH + CH3", "how": "a covalent bond breaks", "products_less_the_molecule": {"enthalpy_at_298_K_kJ_per_mol": {"ωB97M-V": 298.9, "PBE0-D3(BJ)": 279.5, "r²SCAN-D4": 252.1, "ωB97M(2)": 309.5, "CCSD(T)": 303.0}, "agreement": "They agree on its sign, and span 57 kJ/mol, or 19% of ωB97M-V's.", "the_same_in_plane_waves": {"rev-vdW-DF2": 280.3, "r²SCAN+rVV10": 253.8, "optB88-vdW": 273.6, "RPBE": 245.1}, "PBE0-D3(BJ)_entropy_at_298_K_and_1_bar_J_per_mol_K": 172}, "ceiling_on_the_forward_rate_at_300_°C": {"log10_per_s_in_100_Pa_of_N2": {"ωB97M-V": -8.1, "PBE0-D3(BJ)": -6.3, "r²SCAN-D4": -3.8, "ωB97M(2)": -9.0, "CCSD(T)": -8.4}, "in_ωB97M-V": {"at_high_pressure": {"log10_per_s": -8.1, "Arrhenius_energy_kJ_per_mol": 300, "log10_of_the_prefactor_per_s": 19.3}, "log10_of_the_share_of_10_Pa_of_this_reactant_that_this_step_alone_would_split_at_equilibrium": -7.0}}}, {"reaction": "CH3CH(CH3)NCHCHNH → CH3CHCH3 + NHCHCHN", "how": "a covalent bond breaks", "products_less_the_molecule": {"enthalpy_at_298_K_kJ_per_mol": {"ωB97M-V": 321.5, "PBE0-D3(BJ)": 309.7, "r²SCAN-D4": 287.9, "ωB97M(2)": 331.6, "CCSD(T)": 324.2}, "agreement": "They agree on its sign, and span 44 kJ/mol, or 14% of ωB97M-V's.", "the_same_in_plane_waves": {"rev-vdW-DF2": 316.3, "r²SCAN+rVV10": 290.5, "optB88-vdW": 307.9, "RPBE": 269.9}, "PBE0-D3(BJ)_entropy_at_298_K_and_1_bar_J_per_mol_K": 203}, "ceiling_on_the_forward_rate_at_300_°C": {"log10_per_s_in_100_Pa_of_N2": {"ωB97M-V": -8.8, "PBE0-D3(BJ)": -7.7, "r²SCAN-D4": -5.7, "ωB97M(2)": -9.7, "CCSD(T)": -9.0}, "in_ωB97M-V": {"at_high_pressure": {"log10_per_s": -8.8, "Arrhenius_energy_kJ_per_mol": 320, "log10_of_the_prefactor_per_s": 20.5}, "log10_of_the_share_of_10_Pa_of_this_reactant_that_this_step_alone_would_split_at_equilibrium": -7.3}}}, {"reaction": "CH3CH(CH3)NCHCHNH → CH3CHCH2 + NHCHCHNH", "how": "an elimination", "products_less_the_molecule": {"enthalpy_at_298_K_kJ_per_mol": {"ωB97M-V": 92.8, "PBE0-D3(BJ)": 105.0, "r²SCAN-D4": 99.3, "ωB97M(2)": 97.4, "CCSD(T)": 92.0}, "agreement": "They agree on its sign, and span 13 kJ/mol, or 14% of ωB97M-V's.", "the_same_in_plane_waves": {"rev-vdW-DF2": 95.3, "r²SCAN+rVV10": 102.6, "optB88-vdW": 92.0, "RPBE": 63.9}, "PBE0-D3(BJ)_entropy_at_298_K_and_1_bar_J_per_mol_K": 170}, "saddle": "In 48 tries the learned potential found no saddle that joins these, which doesn't show that there is none. It has no rate."}], "these_channels_together": {"conditions": "10 Pa of the vapour in 100 Pa of N2. In ωB97M-V at 300 °C the fastest is CH3CH(CH3)NCHCHNH → CH3CHNCHCHNH + CH3, which has only a ceiling. It's for single molecules, with no oligomer counted.", "fastest_of_them_at_300_°C": "the same in every method", "log10_of_the_ceiling_on_the_forward_rate_per_s": {"100 °C": {"ωB97M-V": -22.7, "PBE0-D3(BJ)": -20.0, "r²SCAN-D4": -16.2, "ωB97M(2)": -24.2, "CCSD(T)": -23.3}, "200 °C": {"ωB97M-V": -13.8, "PBE0-D3(BJ)": -11.7, "r²SCAN-D4": -8.7, "ωB97M(2)": -15.0, "CCSD(T)": -14.2}, "300 °C": {"ωB97M-V": -8.0, "PBE0-D3(BJ)": -6.3, "r²SCAN-D4": -3.8, "ωB97M(2)": -8.9, "CCSD(T)": -8.3}, "400 °C": {"ωB97M-V": -3.9, "PBE0-D3(BJ)": -2.5, "r²SCAN-D4": -0.4, "ωB97M(2)": -4.7, "CCSD(T)": -4.1}}, "spread_across_methods_in_powers_of_ten": {"100 °C": 8.0, "200 °C": 6.3, "300 °C": 5.1, "400 °C": 4.3}, "°C_at_which_the_ceiling_on_the_forward_rate_reaches_0.01_per_s": {"ωB97M-V": 455, "PBE0-D3(BJ)": 415, "r²SCAN-D4": 350, "ωB97M(2)": 480, "CCSD(T)": 465}, "°C_at_which_CH3CH(CH3)NCHCHNH → CH3CHNCHCHNH + CH3_alone_would_split_1%_of_10_Pa_of_its_reactant_at_equilibrium": {"ωB97M-V": 630, "PBE0-D3(BJ)": 570, "r²SCAN-D4": 490, "ωB97M(2)": 660, "CCSD(T)": 640}}, "species": [{"species": "CH3CH(CH3)NCHCHNH", "spin_in_ωB97M-V": "singlet", "in_PBE0-D3(BJ)": {"bond_lengths_Å": {"C–H": [1.09, 1.1], "C–C": [1.47, 1.52], "C–N": [1.26, 1.27, 1.45], "N–H": [1.02]}, "dipole_moment_D": 0.91, "highest_filled_level_eV": -7.62, "orbital_gap_eV": 6.01, "zero_point_energy_kJ_per_mol": 387.4, "entropy_at_298_K_J_per_mol_K": 366, "atoms_Å": "C 0.000 0.000 0.000; H -0.504 -0.196 -0.948; H 0.530 -0.904 0.302; H 0.735 0.792 -0.153; C -1.010 0.420 1.056; H -1.733 -0.398 1.204; C -1.762 1.673 0.636; H -1.064 2.501 0.496; H -2.491 1.965 1.392; H -2.289 1.499 -0.304; N -0.302 0.698 2.287; C -0.584 0.012 3.310; H -1.338 -0.785 3.320; C 0.109 0.262 4.577; H 0.857 1.060 4.547; N -0.177 -0.429 5.600; H 0.382 -0.145 6.401"}}, {"species": "CH3", "spin_in_ωB97M-V": "doublet", "in_PBE0-D3(BJ)": {"bond_lengths_Å": {"C–H": [1.08]}, "atoms_Å": "C 0.000 0.000 0.000; H 0.208 0.568 0.894; H -0.318 -1.029 0.076; H 0.110 0.460 -0.970"}}, {"species": "CH3CHNCHCHNH", "spin_in_ωB97M-V": "doublet", "in_PBE0-D3(BJ)": {"bond_lengths_Å": {"C–H": [1.09, 1.1], "C–C": [1.43, 1.48], "C–N": [1.29, 1.34], "N–H": [1.02]}, "atoms_Å": "C 0.000 0.000 0.000; H -0.267 -0.722 0.769; H 0.778 0.668 0.384; H -0.866 0.632 -0.221; C 0.465 -0.689 -1.223; H 0.765 -0.065 -2.076; N 0.523 -1.975 -1.306; C 0.953 -2.543 -2.445; H 1.251 -1.921 -3.293; C 1.028 -3.963 -2.563; H 1.387 -4.349 -3.518; N 0.713 -4.819 -1.653; H 0.397 -4.310 -0.824"}}, {"species": "CH3CHCH3", "spin_in_ωB97M-V": "doublet", "in_PBE0-D3(BJ)": {"bond_lengths_Å": {"C–H": [1.08, 1.09, 1.1], "C–C": [1.48]}, "atoms_Å": "C 0.000 0.000 0.000; H 0.983 -0.207 -0.439; H -0.276 -0.847 0.629; H 0.144 0.864 0.668; C -1.012 0.274 -1.046; H -2.031 -0.060 -0.892; C -0.725 1.225 -2.144; H -0.681 2.265 -1.784; H -1.482 1.189 -2.928; H 0.250 1.025 -2.601"}}, {"species": "NHCHCHN", "spin_in_ωB97M-V": "doublet", "in_PBE0-D3(BJ)": {"bond_lengths_Å": {"C–N": [1.25, 1.26], "C–H": [1.09, 1.1], "C–C": [1.48], "N–H": [1.02]}, "atoms_Å": "N 0.000 0.000 0.000; C 0.352 -1.042 -0.583; H 0.713 -1.912 -0.019; C 0.317 -1.196 -2.055; H -0.043 -0.328 -2.614; N 0.692 -2.290 -2.565; H 0.619 -2.265 -3.580"}}, {"species": "CH3CHCH2", "spin_in_ωB97M-V": "singlet", "in_PBE0-D3(BJ)": {"bond_lengths_Å": {"C–H": [1.08, 1.09], "C–C": [1.32, 1.49]}, "atoms_Å": "C 0.000 0.000 0.000; H 0.525 0.502 0.806; H -0.525 0.626 -0.711; C 0.003 -1.321 -0.107; H -0.538 -1.779 -0.932; C 0.697 -2.253 0.824; H 1.432 -2.864 0.292; H 1.212 -1.713 1.619; H -0.012 -2.948 1.284"}}, {"species": "NHCHCHNH", "spin_in_ωB97M-V": "singlet", "in_PBE0-D3(BJ)": {"bond_lengths_Å": {"N–H": [1.02], "C–N": [1.27], "C–H": [1.09], "C–C": [1.47]}, "atoms_Å": "N 0.000 0.000 0.000; H 0.294 -0.080 0.971; C -1.184 -0.421 -0.156; H -1.823 -0.822 0.638; C -1.794 -0.390 -1.493; H -1.156 0.011 -2.286; N -2.978 -0.811 -1.648; H -3.273 -0.731 -2.620"}}], "relaxed_again_in_plane_waves": {"method": "From the same search, relaxed in rev-vdW-DF2 with the spin held, and with vibrations by finite differences. Its entropy is harmonic, at 1 bar, with softer modes raised to 50 cm⁻¹.", "species": [{"species": "CH3CH(CH3)NCHCHNH", "in_rev-vdW-DF2": {"spin": "singlet", "entropy_at_298_K_J_per_mol_K": 373, "wavenumbers_cm⁻¹_(imaginary_as_negative)": "54 158 166 187 217 251 306 405 468 474 582 764 831 907 927 934 967 1042 1075 1099 1132 1151 1220 1274 1306 1331 1343 1362 1366 1429 1437 1443 1460 1627 1646 2842 2909 2946 2946 2949 3019 3021 3022 3024 3343"}}]}, "notes_on_the_results": {"doubts": ["The total lacks CH3CH(CH3)NCHCHNH → CH3CHCH2 + NHCHCHNH, which has no rate but may be faster."]}, "run_times": ["search over shapes, conformers and spins, with the learned potential OrbMol-v2, 7 runs (4 to 17 atoms): 16 to 66 s each on 4 vCPUs (AMD EPYC, Intel Xeon).", "rev-vdW-DF2 relaxations and vibrations in plane waves, in the DFT code (17 atoms): 1,093 s on 8 vCPUs (AMD EPYC).", "single points in four functionals in plane waves, in the DFT code, in which at least one calculation stopped for want of memory, 2 runs (17 atoms): 49 to 91 s each on 8 vCPUs (AMD EPYC).", "single points in four functionals in plane waves, in the DFT code, 2 runs (17 atoms): 88 to 142 s each on 16 vCPUs (AMD EPYC).", "PBE0-D3(BJ) relaxations and vibrations, in the DFT code (17 atoms): 49 s on 8 vCPUs (AMD EPYC).", "single points in four functionals, with PBE0's charges and bond orders, in the DFT code (17 atoms): 45 s on 8 vCPUs (AMD EPYC).", "survey of the ways to fall apart, with the learned potential OrbMol-v2 (17 atoms): 44 s on 4 vCPUs (Intel Xeon).", "CCSD(T) in a triple-zeta basis, and MP2 in a quadruple-zeta one, in the DFT code, 2 runs (13 to 17 atoms): 117 to 233 s each on 16 vCPUs (AMD EPYC).", "PBE0-D3(BJ) relaxations and vibrations, in the DFT code, 6 runs (4 to 13 atoms): 8 to 169 s each on 4 vCPUs (AMD EPYC).", "single points in four functionals, with PBE0's charges and bond orders, in the DFT code, 6 runs (4 to 13 atoms): 8 to 66 s each on 4 vCPUs (AMD EPYC).", "CCSD(T) in a triple-zeta basis, and MP2 in a quadruple-zeta one, in the DFT code (4 atoms): 4 s on 4 vCPUs (AMD EPYC).", "single points in four functionals in plane waves, in the DFT code, 6 runs (4 to 13 atoms): 67 to 205 s each on 8 vCPUs (AMD EPYC).", "CCSD(T) in a triple-zeta basis, and MP2 in a quadruple-zeta one, in the DFT code, 4 runs (7 to 10 atoms): 7 to 39 s each on 8 vCPUs (AMD EPYC).", "search for a saddle point, with the learned potential OrbMol-v2, 2 runs (17 atoms): 171 to 339 s each on 4 vCPUs (Intel Xeon)."]}